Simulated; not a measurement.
{"formula": "As2S5", "space_group": "Fdd2", "property": "surface energy and band edges", "of": {"face": "(1 1 1)", "terminations": ["half a plane of S, with S at 1.47 Å and AsS at 1.94 Å beneath it as cut", "half a plane of S, with S at 0.20 Å and S at 0.60 Å beneath it as cut"]}, "method": {"name": "r²SCAN+rVV10 on a slab", "program": "dft"}, "notes": ["The cut leaves half of one plane on each side, and a face that ends in a whole plane can have very different values.", "The cut breaks 0.7 As–S (2.35 Å) and 0.7 S–S (2.05 Å) bonds per nm², for the two new faces together.", "The slab's two sides differ, so its energy and stress are their means, and any pair of numbers is in the order of the terminations.", "The slab is bare and stoichiometric. A learned potential (PET-OMat) chose its cut.", "The remaining notes are on the crystal's structure and ground state.", "The gap in r²SCAN+rVV10 is typically 20 to 30% too narrow, by our tests."], "caution": "Some of these results are doubtful; see the notes after them.", "values": {"mean_surface_energy_J_per_m2": null, "ionisation_energy_eV": null, "electron_affinity_eV": null}, "structure": {"cell": {"a": 10.82, "b": 22.8, "c": 6.249}, "sites": [["As", "16b", 0.0808, 0.0623, 0], ["S", "8a", 0, 0, 0.2463], ["S", "16b", 0.0248, 0.1501, 0.1467], ["S", "16b", 0.0815, 0.4423, 0.2496]], "relaxed_in": "r²SCAN+rVV10", "starting_structure": "a calculated one from the Open Quantum Materials Database", "slab": {"atoms": 84, "thickness_A": 15.8, "surface_cell": {"a": 11.82, "b": 12.49, "gamma": 82.4}}}, "ground_state": {"method": "r²SCAN+rVV10", "program": "dft", "energy_above_hull_meV_per_atom": 65, "magnetic_order": "none"}, "notes_on_the_results": {"notes": ["As cut, the slab has an electric field inside, from a polar cut or from charge that passes between its sides, and it wasn't relaxed. Another termination of this face needn't have one. Such a field tilts a slab's levels, and makes its energy depend on its thickness. So its figures are unreliable, and none is given as a value."], "on_the_method": {"known_error": "None applies, since it gives no value."}}, "run_times": {"this_property": ["The learned potential PET-OMat, first guess at the structure, which DFT may not use (14 atoms): 14 s on 4 vCPUs (Intel Xeon).", "The learned potential PET-OMat, screening and relaxations of candidate slabs, 4 runs (at most 128 atoms): from 65 s (1 face) to 7.2 min (12 faces) on 16 vCPUs, summing to 14 min.", "r²SCAN+rVV10 single point, 14 runs: from 12 s (28 atoms, 8 k-points, cell with vacuum) to 4.2 min (84 atoms, 25 k-points, cell with vacuum) on 16 vCPUs (AMD EPYC), summing to 18 min.", "r²SCAN+rVV10 single point, 8 runs: from 8 s (14 atoms, 32 k-points) to 86 s (42 atoms, 8 k-points, cell with vacuum) on 4 vCPUs, summing to 4.8 min.", "r²SCAN+rVV10 relaxation in a fixed cell, 4 runs (6 k-points, cell with vacuum): from 51 s (28 atoms, 11 steps) to 94 s (28 atoms, 19 steps) on 16 vCPUs (AMD EPYC), summing to 4.5 min.", "r²SCAN+rVV10 relaxation in a fixed cell (42 atoms, 6 k-points, cell with vacuum, 9 steps): 2.9 min on 4 vCPUs (Intel Xeon 6975P-C).", "r²SCAN+rVV10 single point with band energies, 2 runs (42 atoms, 8 k-points, bands at 17 k-points, cell with vacuum): 52 to 53 s each on 16 vCPUs (AMD EPYC).", "r²SCAN+rVV10 single point with band energies, 2 runs (14 atoms, bands at 1 k-point): 17 s (32 k-points) and 30 s (20 k-points) on 4 vCPUs (AMD EPYC).", "HSE06 single point with band energies (14 atoms, 32 k-points, bands at 5 k-points): 32 s on 16 vCPUs (AMD EPYC).", "HSE06 single point, 2 runs (28 atoms, 4 k-points, cell with vacuum): 2.5 to 2.9 min each on 16 vCPUs (AMD EPYC).", "Together these used 12 vCPU-hours.", "These runs were for 7 cuts of its faces together."]}}